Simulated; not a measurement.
{"formula": "MgTeO4", "space_group": "P2/c", "property": "surface energy and band edges", "of": {"face": "(0 0 1)", "termination": "O, with O at 0.14 Å and MgTe at 0.92 Å beneath it as cut"}, "method": {"name": "r²SCAN on a slab, with HSE06 for the band edges that are marked so", "program": "dft", "known_error": "In our tests on ten faces, ionisation energies were on average 0.4 eV off in HSE06 and 0.8 in r²SCAN, and up to 1.1 and 1.7 too low (MgO), and seven faces' affinities 0.3 and 0.4 eV off on average, and up to 0.9 and 1.2; the surface energy is untested."}, "notes": ["The band edges are the crystal's own, and leave out the face's states in the gap.", "The cut breaks 7.6 Mg–O (2.02 Å) and 7.6 Te–O (1.97 Å) bonds per nm², for the two new faces together.", "The slab is bare and stoichiometric. A learned potential (PET-OMat) chose its cut and starting positions, from which r²SCAN relaxed it, with its middle held. A reconstruction may have been missed.", "The values leave out spin–orbit coupling.", "The remaining notes are on the crystal's structure and ground state.", "The gap in r²SCAN is typically 20 to 30% too narrow, by our tests."], "structure": {"cell": {"a": 4.689, "b": 5.599, "c": 5.038, "beta": 93.11}, "sites": [["Mg", "2e", 0, 0.1525, 0.25], ["Te", "2f", 0.5, 0.6662, 0.25], ["O", "4g", 0.24, 0.1229, 0.5949], ["O", "4g", 0.2818, 0.395, 0.0665]], "relaxed_in": "r²SCAN", "starting_structure": "a calculated one from the Materials Project", "slab": {"atoms": 48, "thickness_A": 20.1, "surface_cell": {"a": 4.69, "b": 5.6, "gamma": 90.0}}}, "values": {"surface_energy_J_per_m2": 1.46, "ionisation_energy_eV": 8.02, "electron_affinity_eV": 5.52, "ionisation_energy_hse06_eV": 8.87, "electron_affinity_hse06_eV": 5.25, "gap_at_face_eV": 1.8, "filled_surface_states_above_valence_top_eV": 0.55, "empty_surface_states_below_conduction_bottom_eV": 0.16, "tensile_surface_stress_averaged_over_directions_N_per_m": 1.6, "outer_atoms_move_out_from_slab_middle_A": {"O": -0.01}}, "ground_state": {"method": "r²SCAN", "program": "dft", "energy_above_hull_meV_per_atom": 0, "magnetic_order": "none"}, "run_times": {"this_property": ["The learned potential PET-OMat, first guess at the structure, which DFT may not use (12 atoms): 9 s on 4 vCPUs (AMD EPYC).", "The learned potential PET-OMat, screening and relaxations of candidate slabs, 3 runs (at most 128 atoms): from 1.8 min (1 face) to 6.4 min (14 faces) on 16 vCPUs, summing to 10 min.", "r²SCAN relaxation in a fixed cell (24 atoms, 16 k-points, cell with vacuum, 6 steps): 25 s on 4 vCPUs (Intel Xeon 6975P-C).", "r²SCAN single point, 3 runs: from 11 s (12 atoms, 100 k-points) to 42 s (24 atoms, 20 k-points, cell with vacuum) on 4 vCPUs, summing to 78 s.", "r²SCAN relaxation in a fixed cell, 5 runs (cell with vacuum): from 10 s (36 atoms, 12 k-points, 5 steps) to 49 s (72 atoms, 9 k-points, 5 steps) on 16 vCPUs, summing to 2.3 min.", "r²SCAN single point, 5 runs (cell with vacuum): from 7 s (36 atoms, 20 k-points) to 34 s (72 atoms, 9 k-points) on 16 vCPUs, summing to 95 s.", "r²SCAN single point, 4 runs: from 5 s (24 atoms, 9 k-points, cell with vacuum) to 50 s (36 atoms, 9 k-points, cell with vacuum) on 4 vCPUs, summing to 87 s.", "r²SCAN single point with band energies, 3 runs (cell with vacuum): from 33 s (36 atoms, 20 k-points, bands at 38 k-points) to 59 s (72 atoms, 9 k-points, bands at 20 k-points) on 16 vCPUs (Intel Xeon), summing to 2.2 min.", "r²SCAN single point with band energies, 2 runs (12 atoms, bands at 1 k-point): 4 s (54 k-points) and 6 s (72 k-points) on 4 vCPUs (AMD EPYC).", "HSE06 single point with band energies (12 atoms, 72 k-points, bands at 1 k-point): 16 s on 16 vCPUs (Intel Xeon).", "HSE06 single point, 3 runs (cell with vacuum): from 25 s (24 atoms, 9 k-points) to 47 s (48 atoms, 4 k-points) on 16 vCPUs, summing to 97 s.", "Together these used 5.1 vCPU-hours.", "These runs were for 3 cuts of its faces together."]}}